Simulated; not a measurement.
{"formula": "Sn6SiO8", "space_group": "F-43m", "property": "surface energy and band edges", "of": {"face": "(1 1 1)", "terminations": ["3 Sn, with 3 O at 0.82 Å beneath it as cut", "O, with O at 1.29 Å and Sn3Si at 1.69 Å beneath it as cut"]}, "method": {"name": "r²SCAN on a slab", "program": "dft"}, "notes": ["The cut breaks 6.5 Sn–O (2.47 Å) bonds per nm², for the two new faces together.", "The slab's two sides differ, so its energy and stress are their means, and any pair of numbers is in the order of the terminations.", "The slab is bare and stoichiometric. A learned potential (PET-OMat) chose its cut.", "The values leave out spin–orbit coupling.", "The remaining notes are on the crystal's structure and ground state.", "The gap in r²SCAN is typically 20 to 30% too narrow, by our tests."], "caution": "Some of these results are doubtful; see the notes after them.", "values": {"mean_surface_energy_J_per_m2": null, "ionisation_energy_eV": null, "electron_affinity_eV": null}, "structure": {"cell": {"a": 10.358}, "sites": [["Sn", "24f", 0.2411, 0, 0], ["Si", "4c", 0.25, 0.25, 0.25], ["O", "16e", 0.1579, 0.1579, 0.1579], ["O", "16e", 0.8964, 0.8964, 0.8964]], "relaxed_in": "r²SCAN", "starting_structure": "a calculated one from the Open Quantum Materials Database", "slab": {"atoms": 45, "thickness_A": 17.9, "surface_cell": {"a": 7.32, "b": 7.32, "gamma": 120.0}}}, "ground_state": {"method": "r²SCAN", "program": "dft", "energy_above_hull_meV_per_atom": 54, "magnetic_order": "none"}, "notes_on_the_results": {"notes": ["As cut, the slab has an electric field inside, from a polar cut or from charge that passes between its sides, and it wasn't relaxed. Another termination of this face needn't have one. Such a field tilts a slab's levels, and makes its energy depend on its thickness. So its figures are unreliable, and none is given as a value.", "The remaining notes are on the crystal's structure and ground state.", "Another structure of this formula, a measured one (COD 9010609) in space group P6_3mc, lies 9 meV per atom below the crystal."], "on_the_method": {"known_error": "None applies, since it gives no value."}}, "run_times": {"this_property": ["The learned potential PET-OMat, first guess at the structure, which DFT may not use (15 atoms): 9 s on 4 vCPUs (AMD EPYC).", "The learned potential PET-OMat, screening and relaxations of candidate slabs, 5 runs (at most 128 atoms): from 2.0 min (1 face) to 6.1 min (7 faces) on 16 vCPUs, summing to 17 min.", "r²SCAN relaxation in a fixed cell, 8 runs (cell with vacuum): from 11 s (30 atoms, 9 k-points, 6 steps) to 4.2 min (120 atoms, 4 k-points, 14 steps) on 16 vCPUs (AMD EPYC), summing to 9.2 min.", "r²SCAN single point, 16 runs: from 10 s (15 atoms, 45 k-points) to 2.5 min (15 atoms, 704 k-points) on 4 vCPUs (AMD EPYC), summing to 10 min.", "r²SCAN single point, 15 runs: from 12 s (15 atoms, 99 k-points) to 9.4 min (120 atoms, 32 k-points, cell with vacuum) on 16 vCPUs (AMD EPYC), summing to 38 min.", "r²SCAN single point with band energies, 4 runs (cell with vacuum): from 19 s (45 atoms, 9 k-points, bands at 11 k-points) to 3.8 min (120 atoms, 4 k-points, bands at 14 k-points) on 16 vCPUs, summing to 6.4 min.", "r²SCAN single point with band energies, 2 runs (15 atoms, bands at 1 k-point): 9 s (3×3×3 k-mesh) and 10 s (4×4×4 k-mesh) on 4 vCPUs (AMD EPYC).", "HSE06 single point (15 atoms, 4×4×4 k-mesh): 21 s on 16 vCPUs (AMD EPYC).", "HSE06 single point, 3 runs (cell with vacuum): from 3.0 min (30 atoms, 4 k-points) to 13 min (45 atoms, 4 k-points) on 16 vCPUs (AMD EPYC), summing to 23 min.", "Together these used 26 vCPU-hours.", "These runs were for 7 cuts of its faces together."]}}